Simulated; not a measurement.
{"property": "capture of carriers at a defect's level", "host": "β-Si₃N₄", "formula": "Si3N4", "space_group": "P6_3/m", "defect": "Si on a site of N next to Si on a site of N", "symbol": "Si_N–Si_N", "level": "(-1/-2)", "lies_on": "site 1 of N's 2 kinds (3 Si at a mean 1.73 Å in the crystal) and site 1 of N's 2 kinds (3 Si at a mean 1.73 Å in the crystal)", "method": "Every value is calculated by DFT, and not measured, in our plane-wave PAW DFT code. Each is under its method's name: the screened hybrid HSE06; DD-r²SCAN, which is r²SCAN with a share of 1/ε∞ = 0.248 of unscreened exact exchange; the middle-range hybrid HISS; or plain r²SCAN, whose gap is too narrow. The cell has 168 sites, on r²SCAN's lattice, with one mean-value k-point and smooth cutoffs centred on 480 eV (HSE06 and HISS) and 510 eV (DD-r²SCAN and r²SCAN). Each charge's start came from a search of many sites, shapes and spins in r²SCAN and HSE06, on an earlier build. HSE06 relaxed those starts. To find two states that a downhill path joins, one charge's structure is then given the other charge and relaxed. Each method relaxed both states at those spins, and followed each along the line through the minima, with closed shells kept unpolarised. Lower electronic states were searched for at both minima's structures, and not at the other points. The points take a looser SCF tolerance than the default, which moved a test's energy by under 0.2 meV. Where the carrier leaves its orbital on the defect, the difference of the two curves is extended as a straight line. Levels have Kumagai and Oba's correction (Phys. Rev. B 89, 195205), and count from that method's own band edges. The ions beyond the cell are added, as a second vibration that a point charge displaces, to the relaxation energies, Huang–Rhys factors, light, barriers and cross-sections. Cross-sections follow Alkauskas, Yan and Van de Walle (Phys. Rev. B 90, 075202), on each method's anharmonic curves. All take HSE06's electron–phonon coupling with the bands within 26 meV of the edge, uncorrected for the cell's charge, and a point charge's Sommerfeld factor at HSE06's harmonic mean mass. That analysis is by our own code. There is no spin–orbit coupling, dispersion term, vibrational entropy or narrowing of the gap by vibrations.", "lab_check": {"result": "This kind missed most of the marks that were set before it was compared with measurements. Only its levels passed. The figures are HSE06's, mostly for Si, Ge and GaN, and no gate oxide or silicon nitride was checked.", "levels": "Passed in HSE06 and DD-r²SCAN, and missed in the other two. 55 of 57 were found, and missed by 0.13 eV on average (10% of the gap), and by up to 0.67. DD-r²SCAN's missed by 0.13, HISS's by 0.18 and r²SCAN's by 0.28. Differences within a host missed by 0.14 eV, which is 90% of their mean size, though those over 0.2 eV had the right sign in 93% of pairs. The only three in oxides (Ga₂O₃ and ZnO) were all about 0.4 eV too shallow (34 to 71% of their depth). HSE06's gaps of GaN and AlN are 8% too narrow, and the other hybrids' 5 to 16% too wide. Oxides' gaps may be further off.", "relaxation_energies": "Missed. 20 were too large by 0.17 eV on average (53% of the measured mean), as an offset and not a factor, and the other hybrids' were larger still. In GaN about 0.07 eV of that comes from how the measured ones are defined. Changes within a host were good to 28%, and those over 0.1 eV had the right sign in 96% of pairs. Ten phonon energies were 37% too low, largely as they leave out the ions beyond the cell.", "light": "Missed. All 16 energies were too low, by 0.45 eV on average (17%; DD-r²SCAN's missed by 12% and HISS's by 11%) and by up to 1.3 in ZnO, though changes over 0.2 eV within a host all had the right sign. Ten widths in GaN were within 11% on average, but their order was unreliable.", "cross_sections": "Missed badly. 30 of 44 got a value. The 16 that release under three times their relaxation energy were off by a median factor of 10, and by up to 10⁵. The other 14 were off by a median factor of about 6,000, and by up to 10¹⁰ or more, nearly all too low, as were all 7 at attractive centres.", "barriers": "Missed. The cross-sections' own had a value for only 11, which missed by 0.02 eV on average, or as much as their size. Of the 16 classical barriers on the curves, 8 were under 0.1 eV, and the rest were 0.12 to 2.3 eV. So a high barrier or a small cross-section here doesn't show that the real capture is slow."}, "known_error": "A random sample, of 69 levels of 25 defects, was repeated in HSE06 in a cell about twice as large, at one k-point. In gaps over 2 eV the levels moved by 0.3% of the gap on average, the relaxation energies by 1.5% of their mean and the barriers by 5% of theirs. In narrower gaps those were 1.3%, 7% and 27%, the last mostly in a few cases. Cross-sections typically moved under twofold, but at worst by over 10⁵ (in Ge). By the later, fuller set of those repeats, about one in nine distances between the minima, and one in seven Huang–Rhys factors, moved by 10% or more. Searching 26 crossings in all coordinates changed their barriers by about 20% of their mean, and lowered 5 by over 0.1 eV. In a small cell, VASP's HSE06 repeated 172 sums of the two relaxation energies to 0.3% of their mean in the wider gaps, and to 0.5% in the narrower. In one more it ended in another electronic state, and was 55% higher. A barrier that rests on an extended curve is rough. Searching 61 defects again, with three times the random moves, found a lower state at 7 of their 183 stable charges (4%).", "definitions": "Q is the mass-weighted distance along the straight line from the higher charge's minimum (x = 0) to the lower's (x = 1). A charge's relaxation energy is its energy at the other's structure above its own minimum. Its phonon energy is from the cell's curvature along Q about that minimum, and its Huang–Rhys factor counts the phonons in its relaxation. A barrier on the curves is the least classical energy at which the two states meet, with the carrier at its band's edge. Tunnelling or a crossing off the line can make a real activation energy far lower, and a repulsive centre's field adds to it. Marcus's is (released − λ)²/4λ, for the mean relaxation energy λ, where the two are within twofold. A capture is inverted if it releases more than the final charge's relaxation energy. Light's energies are vertical ones, between the level and that band's edge. They're given where they lie in the gap and both charges keep the carrier on the defect, and don't show that it glows. A width is at half height, for a Gaussian. It takes one vibration along the line for all those in the cell, and so is narrower than they would give wherever soft and stiff ones both take part. A cross-section is for direct capture by many phonons alone, into one final structure, and is the coefficient over √(3kT/m), with the density-of-states mass. It leaves out capture through excited or hydrogen-like states, other vibrations, Auger capture and light, so a real one can be far larger. The carrier is taken to be in its band, though many oxides trap holes by themselves. A host's atom between the sites, with an empty site beside it, has sometimes just swung aside by about 1 Å, with its bonds whole. A small v is a vacancy.", "notes_with_values_in_HSE06_unless_they_name_another_method": ["Some of these results are doubtful; see the notes after them."], "band_gap_eV": {"HSE06": 5.77, "DD-r²SCAN": 6.95, "HISS": 6.62, "r²SCAN": 4.99}, "level_above_valence_band_eV": {"HSE06": 4.8, "DD-r²SCAN": 5.53, "HISS": 5.53, "r²SCAN": 4.2}, "distance_between_the_minima_u½Å": {"HSE06": 2.09, "DD-r²SCAN": 1.97, "HISS": 2.05, "r²SCAN": 2.03}, "longest_move_of_an_atom_Å": {"HSE06": 0.29, "DD-r²SCAN": 0.26, "HISS": 0.27, "r²SCAN": 0.28}, "part_of_each_relaxation_energy_from_ions_beyond_the_cell_eV": 0.21, "states": [{"charge": -1, "net_spin_μB": 1, "structure_in_HSE06": "One Si lies 0.34 Å from a 3-fold site of N, with 4 Si at 2.17 to 2.25 Å. One Si lies 0.35 Å from a 3-fold site of N, with 4 Si at 2.17 to 2.25 Å. Those two atoms are 2.25 Å apart.", "relaxation_energy_eV": {"HSE06": 1.37, "DD-r²SCAN": 1.47, "HISS": 1.54, "r²SCAN": 1.34}, "phonon_energy_meV": {"HSE06": 41, "DD-r²SCAN": 47, "HISS": 46, "r²SCAN": 43}, "Huang_Rhys_factor": {"HSE06": 30.0, "DD-r²SCAN": 28.0, "HISS": 31.0, "r²SCAN": 28.0}}, {"charge": -2, "net_spin_μB": 0, "structure_in_HSE06": "One N lies between the sites, with 3 Si at 1.67 to 1.83 Å. One Si lies 0.34 Å from a 3-fold site of N, with 4 Si at 2.17 to 2.25 Å. One Si lies 0.39 Å from a 3-fold site of N, with 4 Si at 2.18 to 2.25 Å. A 3-fold site of N is empty, 1.19 Å from the N, 2.55 Å from the Si and 2.52 Å from the Si. Of the host's other atoms, these have drawn together: Si–Si from 3.05 to 2.34 Å.", "relaxation_energy_eV": {"HSE06": 1.24, "DD-r²SCAN": 1.29, "HISS": 1.35, "r²SCAN": 1.18}, "phonon_energy_meV": {"HSE06": 55, "DD-r²SCAN": 58, "HISS": 59, "r²SCAN": 55}, "Huang_Rhys_factor": {"HSE06": 20.0, "DD-r²SCAN": 20.0, "HISS": 21.0, "r²SCAN": 19.0}}], "electron_capture": {"reaction": "Si_N–Si_N(-1) + e⁻ → Si_N–Si_N(-2)", "centre": "repulsive", "energy_released_eV": {"HSE06": 0.97, "DD-r²SCAN": 1.42, "HISS": 1.09, "r²SCAN": 0.79}, "barrier_on_the_curves_eV": {"HSE06": 0.02, "DD-r²SCAN": 0.01, "HISS": 0.02, "r²SCAN": 0.04}, "Marcus's_barrier_eV": {"HSE06": 0.02, "DD-r²SCAN": 0.0, "HISS": 0.02, "r²SCAN": 0.04}, "emitted_light_eV": {"DD-r²SCAN": 0.13}, "absorbed_light_that_frees_the_carrier_eV": {"HSE06": 2.34, "DD-r²SCAN": 2.89, "HISS": 2.64, "r²SCAN": 2.13}, "direct_multiphonon_cross_section_at_300_K_cm²": {"HSE06": 3e-17, "DD-r²SCAN": 5.1e-17, "HISS": 3.2e-17, "r²SCAN": 1.4e-17}, "its_range_among_the_hybrids_in_decades": 0.2, "in_HSE06": {"coupling_eV_per_u½Å": 0.063, "coupling_taken_at": "Si_N–Si_N(-2)", "Sommerfeld_factor_at_300_K": 0.0019, "coefficient_at_300_K_cm³_per_s": 4.1e-10, "cross_section_cm²": {"150 K": 4.7e-18, "450 K": 6.5e-17}, "its_activation_energy_near_300_K_eV": 0.06}}, "hole_capture": {"reaction": "Si_N–Si_N(-2) + h⁺ → Si_N–Si_N(-1)", "centre": "attractive", "energy_released_eV": {"HSE06": 4.8, "DD-r²SCAN": 5.53, "HISS": 5.53, "r²SCAN": 4.2}, "barrier_rests_on_an_extended_curve_in": "HSE06, DD-r²SCAN, HISS and r²SCAN", "barrier_on_the_curves_eV": {"HSE06": "over 2.5", "DD-r²SCAN": "over 2.5", "HISS": "over 2.5", "r²SCAN": "over 2.5"}, "Marcus's_barrier_eV": {"HSE06": 2.33, "DD-r²SCAN": "over 2.5", "HISS": "over 2.5", "r²SCAN": 1.71}, "emitted_light_eV": {"HSE06": 3.43, "DD-r²SCAN": 4.06, "HISS": 3.99, "r²SCAN": 2.86}, "its_width_at_0_K_eV": {"HSE06": 0.68, "DD-r²SCAN": 0.72, "HISS": 0.74, "r²SCAN": 0.67}, "absorbed_light_that_frees_the_carrier_eV": {"DD-r²SCAN": 6.82}, "doubts_on_the_cross_section": "In HSE06 the capture releases over three times its relaxation energy, where one vibration gives far too little, and other routes usually take over. An attractive centre often captures much faster through its hydrogen-like states.", "direct_multiphonon_cross_section_at_300_K_cm²": {"HSE06": "under 1e-24", "DD-r²SCAN": "under 1e-24", "HISS": "under 1e-24", "r²SCAN": "under 1e-24"}, "in_HSE06": {"coupling_eV_per_u½Å": 0.011, "coupling_taken_at": "Si_N–Si_N(-1)", "Sommerfeld_factor_at_300_K": 41.0}}, "agreement_between_methods": {"the_level_lies": {"in the gap's upper half": "HSE06, DD-r²SCAN, HISS and r²SCAN"}, "the_lower_barrier_on_the_curves_is": {"the electron's": "HSE06, DD-r²SCAN, HISS and r²SCAN"}, "the_electron's_capture_is": {"not inverted": "HSE06, HISS and r²SCAN", "inverted": "DD-r²SCAN"}, "the_hole's_capture_is": {"inverted": "HSE06, DD-r²SCAN, HISS and r²SCAN"}, "range_of_λ_among_the_hybrids_as_percent_of_its_mean": 10}, "atoms_in_HSE06": {"orbital_that_takes_the_carrier": "By Löwdin's projections at x = 0.5 and one k-point, which can make like atoms differ, it has 24% on Si5 (mostly p), 20% on Si9 (mostly p) and 14% on N2 (mostly p), and 6% on the half of the atoms that is furthest from the defect.", "bonds_and_near_distances_that_change_most_Å_from_-1_to_-2": ["Si5–Si9 2.697 → 2.344", "Si9–N4 1.801 → 1.941", "Si5–N1 1.812 → 1.940", "Si9–N2 1.718 → 1.785", "Si5–N2 1.770 → 1.825", "Si9–N3 1.753 → 1.803"], "columns": "atom | place at x = 0, in Å from the defect's middle | move to x = 1, in Å | moments at x = 0 and 1, in μB", "nearest_atoms": ["Si1 | 0.01 -0.01 1.12 | 0.04 0.03 0.02 | 0.04 0.00", "Si2 | -0.01 0.01 -1.12 | 0.07 0.01 0.01 | 0.01 0.00", "Si3 | -0.32 -2.13 1.42 | 0.01 0.03 -0.01 | 0.01 0.00", "Si4 | -0.32 -2.12 -1.44 | 0.01 0.02 0.00 | 0.00 0.00", "Si5 | 2.01 0.81 1.38 | 0.10 -0.10 -0.07 | 0.21 0.00", "Si6 | -1.79 1.23 -1.44 | 0.04 -0.01 0.00 | 0.00 0.00", "Si7 | 1.92 0.98 -1.48 | 0.06 0.07 0.01 | 0.04 0.00", "Si8 | -1.78 1.23 1.42 | 0.02 0.00 0.00 | 0.01 0.00", "N1 | 1.41 2.52 1.44 | -0.03 -0.02 0.00 | 0.01 0.00", "N2 | 2.93 0.87 -0.13 | 0.13 0.26 -0.06 | 0.12 0.00", "Si9 | 3.98 -0.48 0.05 | -0.17 0.03 0.11 | 0.14 0.00", "N3 | 3.73 -2.21 -0.03 | 0.01 -0.03 -0.01 | 0.03 0.00", "N4 | 4.87 -0.15 -1.48 | -0.02 -0.04 0.02 | 0.00 0.00"]}, "curves_in_HSE06": {"columns": "x | Q in u½Å | the cell's energy in eV above its own minimum, of Si_N–Si_N(-1) | of Si_N–Si_N(-2). Brackets mark a point that the curve leaves out, as one charge's electrons are changing their state there or before it, and a dash one that wasn't obtained.", "points": ["-1.92 | -4.02 | 2.639 | –", "-1.63 | -3.42 | 1.716 | –", "-0.91 | -1.90 | 0.510 | (2.190)", "-0.37 | -0.78 | 0.108 | 1.569", "0.00 | 0.00 | 0.000 | 1.035", "0.25 | 0.52 | 0.061 | 0.663", "0.50 | 1.05 | 0.261 | 0.331", "0.75 | 1.57 | 0.624 | 0.092", "1.00 | 2.09 | 1.168 | 0.000", "1.32 | 2.76 | 2.138 | 0.178", "1.57 | 3.30 | 3.148 | 0.625", "1.84 | 3.85 | (4.373) | 1.424", "2.10 | 4.39 | – | 2.627"]}, "host_crystal": {"primitive_cell_Å": ["0.0000 0.0000 -2.9061", "3.8027 -6.5865 0.0000", "-7.6055 0.0000 0.0000"], "supercell_matrix": [[0, 2, 1], [0, 1, -1], [-4, -1, 0]], "nearest_image_Å": 13.2, "means_over_directions_in_r²SCAN": {"optical_permittivity": 4.02, "static_permittivity": 7.75, "mean_longitudinal_optical_phonon_meV": 130}, "masses_of_one_band_and_valley_in_HSE06": {"electron": {"density_of_states": 0.71, "harmonic_mean": 0.47}, "hole": {"density_of_states": 1.0, "harmonic_mean": 0.96}}}, "notes_on_the_results": {"notes_with_values_in_HSE06_unless_they_name_another_method": ["Si_N–Si_N(-1) is never the lowest charge (a negative U), by at least 0.42 eV: 0 and -2 are equal at 4.96 eV from the valence band's edge, though their lowest states and its own aren't all on one kind of site.", "This Si_N–Si_N(-2) lies 0.26 eV above the lowest that was found at that charge, which lies on site 2 of N's 2 kinds (3 Si at a mean 1.74 Å in the crystal) and site 2 of N's 2 kinds (3 Si at a mean 1.74 Å in the crystal). The level between the two charges' lowest states, which needs a change of site, is at 4.54 eV from the valence band's edge."]}, "run_times": ["HSE06 relaxation and search for lower electronic states in our DFT code, 4 runs (168 atoms): 19 to 28 s each on one H100.", "HSE06 in our DFT code: both charges' relaxations, the points of both curves, and the searches for lower electronic states (168 atoms): 116 s on one H100.", "HSE06 relaxation of the perfect supercell, and band edges in the primitive cell, in our DFT code (168 atoms): 27 s on one H200.", "HSE06 electron–phonon couplings with the band edges in our DFT code (168 atoms): 100 s on one H100.", "DD-r²SCAN in our DFT code: both charges' relaxations, the points of both curves, and the searches for lower electronic states (168 atoms): 174 s on one H100.", "DD-r²SCAN relaxation of the perfect supercell, and band edges in the primitive cell, in our DFT code (168 atoms): 17 s on one H200.", "HISS in our DFT code: both charges' relaxations, the points of both curves, and the searches for lower electronic states (168 atoms): 192 s on one H100.", "HISS relaxation of the perfect supercell, and band edges in the primitive cell, in our DFT code (168 atoms): 37 s on one H200.", "r²SCAN in our DFT code: both charges' relaxations, the points of both curves, and the searches for lower electronic states (168 atoms): 567 s on 32 vCPUs (AMD EPYC 9755).", "r²SCAN relaxation of the perfect supercell, and band edges in the primitive cell, in our DFT code (168 atoms): 12 s on 32 vCPUs (AMD EPYC)."]}